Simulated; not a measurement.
{"formula": "CuAl(SO4)2", "space_group": "C2/m", "property": "spin–orbit splittings at the band edges", "method": {"name": "r²SCAN with spin–orbit coupling", "program": "dft", "known_error": "In our tests on 11 semiconductors with no atom heavier than tellurium, r²SCAN's split-off energies were typically 5% under the measured ones (in Carrier and Wei, arXiv:cond-mat/0403409), while its gaps are usually too narrow, and its spin splittings have had only one test against measurement (Sakano et al., arXiv:1205.3005)."}, "notes": ["The bands, and so the gap, were made self-consistent with spin–orbit coupling, with no atom moved.", "The crystal has an inversion, which with time reversal keeps every level twofold, so no band's spins are split.", "Coordinates of k are in the reciprocal axes of the conventional cell.", "The remaining notes are on the crystal's structure and ground state.", "r²SCAN binds monovalent Cu in oxides too weakly against divalent Cu and the metal, by about 0.1 eV for each Cu atom in our test against measurement. So it makes Cu₂O unstable against CuO and Cu, though the real one is stable.", "r²SCAN puts Cu's and Ag's filled d levels too high, so such a compound's gap is typically 0.8 to 1.5 eV too narrow, and can close."], "structure": {"cell": {"a": 8.053, "b": 5.039, "c": 7.517, "beta": 100.28}, "sites": [["Cu", "2a", 0, 0, 0], ["Al", "2c", 0, 0, 0.5], ["S", "4i", 0.3196, 0, 0.2966], ["O", "4i", 0.2119, 0, 0.4353], ["O", "4i", 0.2252, 0, 0.1123], ["O", "8j", 0.0706, 0.262, 0.6786]], "relaxed_in": "r²SCAN", "starting_structure": "a calculated one, made by putting other elements into a structure from the Materials Project or the Crystallography Open Database and relaxing it with the learned potential PET-OMat"}, "values": {"r²SCAN_gap_without_the_coupling_eV": 3.25, "r²SCAN_gap_with_the_coupling_eV": 3.22, "valence_top_at": "near k = (0, 0.56, 0.5)", "conduction_bottom_at": "Γ", "valence_spin_splitting_meV": 0, "valence_spin_splitting_coefficient_α_eV_Å": 0, "conduction_spin_splitting_meV": 0, "conduction_spin_splitting_coefficient_α_eV_Å": 0}, "ground_state": {"method": "r²SCAN", "program": "dft", "energy_above_hull_meV_per_atom": 44, "magnetic_order": "none"}, "notes_on_the_results": {"notes": ["Without the coupling, neither edge is a threefold level that lies clear of the other bands, so no split-off energy is given."]}, "run_times": {"this_property": ["r²SCAN+SOC single point with band energies (12 atoms, 64 k-points, with a search for the band edges over many further k-points): 13 s on 16 vCPUs (AMD EPYC)."]}}